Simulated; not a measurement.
{"formula": "Bi2GeS4", "space_group": "R-3m", "property": "one free layer's structure and bands, and the energy to peel it off the crystal", "method": {"name": "r²SCAN+rVV10, with HSE06 for the gap that is marked so", "program": "dft", "known_error": "In our tests its exfoliation energies lay within the wide scatter of measurements for three crystals and 35% under the one measurement for a fourth, the gaps of 11 monolayers were on average a fifth narrower than tunnelling spectra give on a substrate (which itself narrows them), and the ionisation energies of three dichalcogenides were within 0.15 eV of the usual values on a substrate, so that with the narrow gaps their affinities came out 0.4 to 0.6 eV too large, while wide-gap BN's ionisation energy was 1.5 eV too small. Those tests were all without HSE06."}, "notes": ["Here k is in the reciprocal vectors of the layer's cell.", "The layer's other figures leave out spin–orbit coupling.", "The shortest contact between the crystal's layers is S–S.", "The layer was relaxed with about 14 Å of vacuum between its images, keeping its symmetry, and wasn't tested for distortions or unstable vibrations. Its cell is converged to about 0.3% by its stress, with any steps made between relaxations in fixed cells.", "The space group and the ground state are the bulk crystal's, as are the sizes of the errors in the later notes, though their warnings about the method hold for the layer too.", "The remaining notes are on the crystal's structure and ground state.", "The ground state's two gaps alone don't show whether spin–orbit coupling has inverted the bands.", "Without spin–orbit coupling, the gap in r²SCAN+rVV10 of a compound of Pb, Bi or Po can be far wider than the real one, as it is in PbTe and Bi₂Te₃.", "With spin–orbit coupling a gap in r²SCAN+rVV10 is usually too narrow, unless the bands are inverted, so it needn't be nearer the real one than the gap without."], "caution": "Some of these results are doubtful; see the notes after them.", "structure": {"free_layer": {"layer_group_in_its_standard_setting": "p-3m1", "cell": {"a": 3.952, "b": 3.952, "gamma": 120.0}, "columns": ["element", "x", "y", "height_Å"], "atoms": [["Bi", 0.6667, 0.3333, -3.408], ["Bi", 0.3333, 0.6667, 3.408], ["Ge", 0.0, 0.0, 0.0], ["S", 0.0, 0.0, -4.872], ["S", 0.3333, 0.6667, -1.497], ["S", 0.6667, 0.3333, 1.497], ["S", 0.0, 0.0, 4.872]], "relaxed_in": "r²SCAN+rVV10"}, "bulk_crystal": {"cell": {"a": 3.959, "c": 37.549}, "sites": [["Bi", "6c", 0, 0, 0.4238], ["Ge", "3a", 0, 0, 0], ["S", "6c", 0, 0, 0.1294], ["S", "6c", 0, 0, 0.2936]], "relaxed_in": "r²SCAN+rVV10", "starting_structure": "a calculated one, made by putting other elements into a structure from the Materials Project or the Crystallography Open Database and relaxing it with the learned potential PET-OMat"}}, "values": {"exfoliation_energy_meV_per_Å2": 17.3, "exfoliation_energy_meV_per_atom": 34, "layer_band_gap_eV": 1.14, "layer_gap_is_direct": false, "layer_least_direct_gap_eV": 1.38, "layer_valence_top_at": "a point near k = (0.29, 0.04)", "layer_conduction_bottom_at": "Γ", "layer_band_gap_hse06_eV": 1.44, "layer_band_gap_with_spin_orbit_eV": 0.73, "layer_ionisation_energy_eV": 6.25, "layer_electron_affinity_eV": 5.11, "layer_magnetic_order": "none", "layer_thickness_between_outermost_nuclei_Å": 9.74, "layer_strain_when_freed_percent": -0.2, "layer_spacing_in_the_crystal_Å": 12.52, "shortest_contact_between_layers_Å": 3.61}, "ground_state": {"method": "r²SCAN+rVV10", "program": "dft", "energy_above_hull_meV_per_atom": 68, "magnetic_order": "none"}, "notes_on_the_results": {"notes": ["Where the edges lie is less sure than the gap, since other valleys may come close.", "In HSE06, by the DFT code, at the same positions and without spin–orbit coupling, the layer's gap is 1.44 eV, indirect by 0.21 eV. The crystal's gap in HSE06 is 1.22 eV.", "In the DFT code's r²SCAN+rVV10, the layer's gap is 0.73 eV with spin–orbit coupling and 1.14 eV without.", "The remaining notes are on the crystal's structure and ground state.", "Another structure of this formula, one built by analogy with a form of PbBi₂S₄, in space group Pnma, lies 9 meV per atom below the crystal."]}, "run_times": {"this_property": ["r²SCAN+rVV10 single point, 7 runs (7 atoms): from 9 s (25 k-points, cell with vacuum) to 33 s (192 k-points) on 4 vCPUs (Intel Xeon), summing to 2.8 min.", "r²SCAN+rVV10 single point (7 atoms, 192 k-points): 18 s on 16 vCPUs (Intel Xeon).", "r²SCAN+rVV10 relaxation in a fixed cell, 3 runs (7 atoms, 64 k-points, cell with vacuum, 3 steps): 23 to 85 s each on 4 vCPUs, summing to 2.5 min.", "r²SCAN+rVV10 single point with band energies, 10 runs (7 atoms, 36 k-points, cell with vacuum): from 9 s (bands at 6 k-points) to 23 s (bands at 51 k-points) on 4 vCPUs (Intel Xeon), summing to 2.7 min.", "HSE06 single point with band energies, 2 runs (7 atoms): 34 s (100 k-points, bands at 3 k-points) and 82 s (98 k-points, bands at 6 k-points, cell with vacuum) on 16 vCPUs (AMD EPYC).", "r²SCAN+rVV10+SOC single point with band energies, 2 runs (7 atoms, 25 k-points, cell with vacuum): 21 s (bands at 10 k-points) and 28 s (with a search for the band edges) on 16 vCPUs.", "Together these used 80 vCPU-minutes."]}}